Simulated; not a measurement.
{"formula": "BeTe", "space_group": "F-43m", "property": "Seebeck coefficient against doping and temperature", "of": {"carriers": "electrons"}, "method": {"name": "Boltzmann equation at a constant relaxation time, on r²SCAN's bands with spin–orbit coupling", "program": "The DFT code and BoltzTraP2 26.3.1", "known_error": "In our only tests with gaps over 1 eV in r²SCAN, on three oxides and TiCoSb, whose gaps reach 2.2 eV, it fell short of all 14 measured coefficients, typically by a third."}, "notes": ["BoltzTraP2 interpolated the bands from 147 k-points that symmetry leaves distinct, and misses further points near the edges by about 1 meV.", "Each mass is that of one parabolic band with as many electrons and the same conductivity or Seebeck coefficient.", "While one sign of carrier conducts, the coefficient depends on how the relaxation time changes with energy, and not on its length. The second set of values has scattering in proportion to the density of states, which in doped crystals missed measurements by more, nearly always falling short, and sometimes had the wrong sign.", "Doping only moves the Fermi level in the static crystal's bands, which is crude at 10²¹ per cm³. Phonon drag and polarons are left out, and whether the crystal can be so doped or so heated isn't calculated.", "The remaining notes are on the crystal's structure and ground state.", "The gap in r²SCAN is typically 20 to 30% too narrow, by our tests.", "With spin–orbit coupling a gap in r²SCAN is usually too narrow, so it needn't be nearer the real one than the gap without."], "caution": "Some of these results are doubtful; see the notes after them.", "values": {"net_doping_per_cm3": [1e+18, 1e+19, 1e+20, 1e+21], "seebeck_coefficient_microvolt_per_K": {"300 K": [-500, -304, -128, -36], "600 K": [-591, -394, -205, -71], "900 K": [-648, -450, -258, -105]}, "seebeck_coefficient_with_scattering_by_density_of_states_microvolt_per_K": {"300 K": [-450, -256, -91, -17], "600 K": [-540, -343, -157, -36], "900 K": [-592, -394, -203, -58]}, "conductivity_over_relaxation_time_1e18_per_ohm_m_s": {"300 K": [0.075, 0.74, 7.2, 61], "600 K": [0.071, 0.7, 6.9, 61], "900 K": [0.067, 0.67, 6.6, 60]}, "fermi_level_above_the_conduction_band_bottom_eV": {"300 K": [-0.09, -0.02, 0.06, 0.31], "600 K": [-0.23, -0.11, 0.03, 0.3], "900 K": [-0.39, -0.21, -0.02, 0.28]}, "conductivity_mass_in_electron_masses": {"300 K": [0.38, 0.38, 0.39, 0.46], "600 K": [0.4, 0.4, 0.41, 0.47], "900 K": [0.42, 0.42, 0.43, 0.47]}, "seebeck_mass_in_electron_masses": {"300 K": [1.1, 1.1, 1.1, 1.2], "600 K": [1.1, 1.1, 1.1, 1.2], "900 K": [1.1, 1.1, 1.1, 1.3]}, "highest_power_factor_over_relaxation_time_1e10_W_per_m_K2_s": {"300 K": 12, "600 K": 33, "900 K": 66}, "doping_at_that_power_factor_per_cm3": {"300 K": 9e+19, "600 K": 3e+20, "900 K": 1e+21}, "seebeck_coefficient_at_that_power_factor_microvolt_per_K": {"300 K": -135, "600 K": -127, "900 K": -105}, "gap_of_these_bands_eV": 2.09}, "structure": {"cell": {"a": 5.658}, "sites": [["Be", "4a", 0, 0, 0], ["Te", "4c", 0.25, 0.25, 0.25]], "relaxed_in": "r²SCAN", "starting_structure": "a calculated one from the Materials Project"}, "ground_state": {"method": "r²SCAN", "program": "dft", "energy_above_hull_meV_per_atom": 0, "magnetic_order": "none"}, "notes_on_the_results": {"notes": ["The bands have a gap of 2.09 eV, against a gap of 2.37 eV without spin–orbit coupling.", "Within 0.3 eV of their bottom, the conduction bands have minima at X (3 valleys). Valleys with a barrier of under 15 meV between them count as one.", "The highest power factor is sought among the dopings of 10¹⁷ to 10²¹ per cm³ that give the coefficient the carriers' own sign, and leave the Fermi level within 0.5 eV of the gap. At 900 K it is still rising at one of those limits."]}, "run_times": {"this_property": ["r²SCAN+SOC single point with band energies, 4 runs (2 atoms, 6×6×6 k-mesh): from 4 s (bands at 6 k-points) to 10 s (bands at 61 k-points) on 4 vCPUs, summing to 31 s.", "BoltzTraP2, band interpolation and Boltzmann transport (2 atoms, 10 bands, 147 irreducible k-points): 24 s on 4 vCPUs (Intel Xeon).", "BoltzTraP2, band interpolation and search for valleys (2 atoms, 10 bands, 147 irreducible k-points): 39 s on 4 vCPUs (Intel Xeon).", "Together these used 6.3 vCPU-minutes."]}}